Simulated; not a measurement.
{"formula": "BaMg6In2", "space_group": "P4/mmm", "property": "Bader charges", "method": {"name": "r²SCAN, with Bader's analysis of the density", "program": "our DFT code", "known_error": "In our tests on over 100 crystals, our DFT code's and VASP's mean charges of an element differed by 0.01 e in the median, and by about 0.3 e at most, in perchlorates, where our DFT code's match a calculation with all the electrons."}, "notes": ["Sites are numbered by element in the order of the structure's list, and are given only where an element's atoms differ by 0.05 e or more.", "A Bader charge is not an oxidation state: in a salt it's usually smaller, and in an alloy it also counts how the atoms share the space.", "Our own script averages the atoms' charges, and gives any maximum of the density on a bond between two like atoms of a non-metal or metalloid to those atoms.", "Electrons between the atoms, as in an electride, count as an atom's unless the density has a maximum there."], "structure": {"cell": {"a": 4.872, "c": 10.117}, "sites": [["Ba", "1a", 0, 0, 0], ["Mg", "1b", 0, 0, 0.5], ["Mg", "1d", 0.5, 0.5, 0.5], ["Mg", "4i", 0, 0.5, 0.3037], ["In", "2h", 0.5, 0.5, 0.1449]], "relaxed_in": "r²SCAN", "starting_structure": "a calculated one from the Alexandria database"}, "values": {"mean_charges_e": {"Ba": 1.2, "Mg": 0.52, "In": -2.18}, "charges_of_unlike_sites_e": {"Mg1": -0.8, "Mg2": 0.17, "Mg3": 0.94}, "mean_basin_volumes_Å3": {"Ba": 30.4, "Mg": 18.5, "In": 49.5}}, "ground_state": {"method": "r²SCAN", "program": "our DFT code", "energy_above_hull_meV_per_atom": 11, "magnetic_order": "none"}, "run_times": {"this_property": ["Our DFT code, r²SCAN single point with Bader charges (9 atoms, 384 k-points): 34 s on 4 vCPUs (Intel Xeon)."]}}